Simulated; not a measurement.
{"formula": "SrNiPtSi2", "space_group": "I-4m2", "property": "optical response and colour of a metal", "method": {"name": "r²SCAN", "program": "dft", "known_error": "In our tests on 21 metals, its reflectance near 633 nm missed the measured one by 4 percentage points in the median, but by 19 to 28 in copper, TiN and AuAl₂, and in an earlier test by 38 in VN."}, "notes": ["The spectrum is that of independent particles, without local fields or spin–orbit coupling. The free electrons' damping isn't calculated, but taken as 0.1 eV. The transitions between bands are smeared by 0.1 eV, and their lifetimes, which would smooth peaks and dips, are left out.", "A reflectance is a flat surface's at normal incidence, and the colour is that of its mirror reflection in daylight. They and ε are means over polarisations. The film is free-standing and has that mean ε, and the sunlight is AM1.5G. The sphere is far smaller than the wavelength, and a value for a range is a mean over photon energy. The dip is the lowest clear local minimum from 390 to 750 nm, and its place is only rough.", "The lowest plasmon is taken as the first energy at which ε₁ rises through zero with an ε₂ under 2, or under 5 if that zero is sharp. The strongest peak of energy loss can lie far higher. Over 8 eV ε₁ often grazes zero, so the plasmon can be many eV wide, and another zero could have counted. Its energy hasn't been tested against measurement."], "values": {"unscreened_plasma_energy_of_free_electrons_eV": 5.22, "least_unscreened_plasma_energy_over_polarisations_eV": 5.05, "polarisation_of_plasmon_and_onset": "none, as they are those of the mean ε", "lowest_plasmon_eV": 15.43, "interband_onset_eV": null, "reflectance_percent": {"450 nm": 38, "550 nm": 37, "633 nm": 46, "650 nm": 50}, "permittivity_at_633_nm": {"ε1": -2.1, "ε2": 7.8}, "dip_in_reflectance": {"wavelength_nm": 500, "reflectance_percent": 34}, "interband_ε2": {"0.5 eV": 60, "0.75 eV": 40, "1 eV": 21, "1.25 eV": 11, "1.5 eV": 9.2, "2 eV": 7.8, "3 eV": 11, "5 eV": 6.0}, "plasmonic_quality_−ε1/ε2_at_633_nm": 0.27, "colour_CIELAB": {"L*": 68, "a*": 9, "b*": 1, "C*": 9}, "sunlight_absorbed_by_an_opaque_piece_percent": 41, "daylight_through_a_10_nm_film_percent": 47, "width_of_hyperbolic_range_eV": 0.0, "absorption_of_a_small_sphere_in_water_um2_per_um3": {"400 to 700 nm": 24, "700 to 1350 nm": 8.0}, "mean_interband_ε2_from_800_to_2500_nm": 26}, "structure": {"cell": {"a": 4.158, "c": 10.159}, "sites": [["Sr", "2a", 0, 0, 0], ["Ni", "2c", 0, 0.5, 0.25], ["Pt", "2d", 0, 0.5, 0.75], ["Si", "4e", 0, 0, 0.3677]], "relaxed_in": "r²SCAN", "starting_structure": "a calculated one from the Alexandria database"}, "ground_state": {"method": "r²SCAN", "program": "dft", "energy_above_hull_meV_per_atom": 102, "magnetic_order": "none"}, "notes_on_the_results": {"notes": ["The free electrons' plasma energy is 5.22 eV (5.3 across c and 5.0 along c). The mean ε₁ first rises through zero at 2.25 eV, but with an ε₂ of 7.7 that is too damped to count as a plasmon. The lowest zero that is sharp, or has little loss, is the plasmon at 15.43 eV.", "Up to 8 eV, the mean ε₂ of the transitions between bands has a local peak of 11 at 3.0 eV. It is already over 1 at 0.3 eV, the lowest energy that is looked at, so no onset is given. A clear window, in which it stays under 1 just above the plasmon, is looked for only where the plasmon lies under 5 eV.", "At 633 nm, depending on the polarisation, it reflects 45% across c and 49% along c, a contrast of 5 points by the unrounded values.", "Between 0.5 and 5 eV, a small sphere of it in water absorbs with its most prominent peak at 1.94 eV, where its cross-section for each volume is 28 μm² per μm³ and ε is −3.5 + 5.1i for the polarisation that absorbs most. By 5 eV that cross-section has risen further, to 55. The sphere's plasmon needs ε₁ near −3.5 and a small ε₂.", "From 2.99 eV to 3.58 eV, ε₁ is negative for one polarisation and positive for another, and that is the widest of several such stretches. But to count as hyperbolic it has to be larger in size than ε₂ in both, and no such range is 0.05 eV wide. Within that stretch it comes nearest at 3.24 eV, where ε is −1.0 + 9.4i across c and 1.3 + 9.2i along c."]}, "run_times": {"this_property": ["r²SCAN single point with independent-particle optics (5 atoms, 864 k-points, 71 bands, k·p interpolation between the k-points): 2.5 min on 4 vCPUs (Intel Xeon)."]}}